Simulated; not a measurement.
{"series": "on amorphous SiO₂ with 4.1 OH per nm²: ZrCp(NMe₂)₃ loses one NMe₂ after another, the first as it arrives from the gas", "what_changes": "the number of ligands already lost", "about": "These values are gathered from the members' own records, and the series may have further members that aren't given here. A pair of members is compared in the methods that have both. The methods disagree on it if two put it in opposite orders, each by more than any stated margin, and it's otherwise too close to tell if one is within that margin. Signs are counted likewise. A percentage is null where the mean size is within the margin. Agreement between methods doesn't show that they're right.", "quantities": [{"quantity": "the barrier from the lowest earlier minimum on the surface to the saddle, in eV", "methods_and_checks": ["Plane-wave PAW DFT on slabs in the DFT code, with no zero-point terms. A learned potential proposed the structures, r²SCAN+rVV10 converged them, and any other method is a single point on those. This sort of step missed our check against measurements. Against 4 measured apparent activation energies, of silanes with silica's OH and of water with Al–CH₃, with zero-point terms added, r²SCAN+rVV10 was off by 0.27 eV on average (31% of their mean size), and too low in 2. On the same structures the error was 0.26 eV (30%) in HSE06-D3(BJ), 0.28 eV (33%) in rev-vdW-DF2, 0.48 eV (56%) in RPBE. Of 5 differences over 0.3 eV between those cases, r²SCAN+rVV10 had the right sign in 3, and was off by 0.45 eV (55%) on average. One reference was measured in supercritical CO₂, and one is our slope through two measured rates. No barrier of a metal precursor, or on a nitride, was checked. As a rough test of energies, one molecule's ligand exchanges in r²SCAN+rVV10 released this share of a whole cycle's measured heat, which includes the film's condensation: 72% for Al₂O₃. RPBE has no dispersion term, so can put a state that dispersion binds, as it does a large adsorbed molecule, far too high. The methods' agreement is therefore also counted without it."], "members": [{"member": "1", "note": "Its first exchange was kept to paired silanols, and so may be at another site than that exchange's own record has. It lies at whichever site of one amorphous patch its own search chose, so a difference from another member can be that of their sites.", "r²SCAN+rVV10": 0.37, "HSE06-D3(BJ)": 0.42, "rev-vdW-DF2": 0.38, "RPBE": 0.5, "ωB97M-V": 0.49}, {"member": "2", "note": "Its own record lists a doubt. Its step draws two distant sites together, and its energies may be far lower at a closer pair. Its first exchange was kept to paired silanols, and so may be at another site than that exchange's own record has. It lies at whichever site of one amorphous patch its own search chose, so a difference from another member can be that of their sites.", "r²SCAN+rVV10": 0.19, "HSE06-D3(BJ)": 0.26, "rev-vdW-DF2": 0.17, "RPBE": 0.19, "ωB97M-V": 0.3}], "agreement": {"margin": 0.03, "all methods but RPBE": {"on_each_member's_sign": {"agree": 2, "disagree": 0}, "on_each_pair's_order": {"agree": 1, "disagree": 0}}, "all methods": {"on_each_member's_sign": {"agree": 2, "disagree": 0}, "on_each_pair's_order": {"agree": 1, "disagree": 0}}, "HSE06-D3(BJ) against r²SCAN+rVV10": {"on_each_member's_sign": {"agree": 2, "disagree": 0}, "on_each_pair's_order": {"agree": 1, "disagree": 0}, "mean_difference": 0.06, "mean_absolute_difference_as_percent_of_the_mean_size": 21.4, "mean_absolute_difference_in_changes_between_members_as_percent_of_their_mean_size": 11.1}, "rev-vdW-DF2 against r²SCAN+rVV10": {"on_each_member's_sign": {"agree": 2, "disagree": 0}, "on_each_pair's_order": {"agree": 1, "disagree": 0}, "mean_difference": -0.005, "mean_absolute_difference_as_percent_of_the_mean_size": 5.4, "mean_absolute_difference_in_changes_between_members_as_percent_of_their_mean_size": 16.7}, "ωB97M-V against r²SCAN+rVV10": {"on_each_member's_sign": {"agree": 2, "disagree": 0}, "on_each_pair's_order": {"agree": 1, "disagree": 0}, "mean_difference": 0.115, "mean_absolute_difference_as_percent_of_the_mean_size": 41.1, "mean_absolute_difference_in_changes_between_members_as_percent_of_their_mean_size": 5.6}, "RPBE against r²SCAN+rVV10": {"on_each_member's_sign": {"agree": 2, "disagree": 0}, "on_each_pair's_order": {"agree": 1, "disagree": 0}, "mean_difference": 0.065, "mean_absolute_difference_as_percent_of_the_mean_size": 23.2, "mean_absolute_difference_in_changes_between_members_as_percent_of_their_mean_size": 72.2}}}, {"quantity": "the largest rise on the whole way from the reactants to the products, any desorption included, in eV", "methods_and_checks": ["Plane-wave PAW DFT on slabs in the DFT code, with no zero-point terms. A learned potential proposed the structures, r²SCAN+rVV10 converged them, and any other method is a single point on those. This sort of step missed our check against measurements. Against 4 measured apparent activation energies, of silanes with silica's OH and of water with Al–CH₃, with zero-point terms added, r²SCAN+rVV10 was off by 0.27 eV on average (31% of their mean size), and too low in 2. On the same structures the error was 0.26 eV (30%) in HSE06-D3(BJ), 0.28 eV (33%) in rev-vdW-DF2, 0.48 eV (56%) in RPBE. Of 5 differences over 0.3 eV between those cases, r²SCAN+rVV10 had the right sign in 3, and was off by 0.45 eV (55%) on average. One reference was measured in supercritical CO₂, and one is our slope through two measured rates. No barrier of a metal precursor, or on a nitride, was checked. As a rough test of energies, one molecule's ligand exchanges in r²SCAN+rVV10 released this share of a whole cycle's measured heat, which includes the film's condensation: 72% for Al₂O₃. RPBE has no dispersion term, so can put a state that dispersion binds, as it does a large adsorbed molecule, far too high. The methods' agreement is therefore also counted without it."], "members": [{"member": "1", "note": "Its first exchange was kept to paired silanols, and so may be at another site than that exchange's own record has. It lies at whichever site of one amorphous patch its own search chose, so a difference from another member can be that of their sites.", "r²SCAN+rVV10": 0.59, "HSE06-D3(BJ)": 0.52, "rev-vdW-DF2": 0.5, "RPBE": 0.5, "ωB97M-V": 0.64}, {"member": "2", "note": "Its own record lists a doubt. Its step draws two distant sites together, and its energies may be far lower at a closer pair. Its first exchange was kept to paired silanols, and so may be at another site than that exchange's own record has. It lies at whichever site of one amorphous patch its own search chose, so a difference from another member can be that of their sites.", "r²SCAN+rVV10": 0.63, "HSE06-D3(BJ)": 0.55, "rev-vdW-DF2": 0.56, "RPBE": 0.19, "ωB97M-V": 0.61}], "agreement": {"margin": 0.03, "all methods but RPBE": {"on_each_member's_sign": {"agree": 2, "disagree": 0}, "on_each_pair's_order": {"agree": 0, "disagree": 0, "too_close_to_tell": 1}}, "all methods": {"on_each_member's_sign": {"agree": 2, "disagree": 0}, "on_each_pair's_order": {"agree": 0, "disagree": 1}}, "HSE06-D3(BJ) against r²SCAN+rVV10": {"on_each_member's_sign": {"agree": 2, "disagree": 0}, "on_each_pair's_order": {"agree": 0, "disagree": 0, "too_close_to_tell": 1}, "mean_difference": -0.075, "mean_absolute_difference_as_percent_of_the_mean_size": 12.3, "mean_absolute_difference_in_changes_between_members_as_percent_of_their_mean_size": 25.0}, "rev-vdW-DF2 against r²SCAN+rVV10": {"on_each_member's_sign": {"agree": 2, "disagree": 0}, "on_each_pair's_order": {"agree": 1, "disagree": 0}, "mean_difference": -0.08, "mean_absolute_difference_as_percent_of_the_mean_size": 13.1, "mean_absolute_difference_in_changes_between_members_as_percent_of_their_mean_size": 50.0}, "ωB97M-V against r²SCAN+rVV10": {"on_each_member's_sign": {"agree": 2, "disagree": 0}, "on_each_pair's_order": {"agree": 0, "disagree": 0, "too_close_to_tell": 1}, "mean_difference": 0.015, "mean_absolute_difference_as_percent_of_the_mean_size": 5.7, "mean_absolute_difference_in_changes_between_members_as_percent_of_their_mean_size": 175.0}, "RPBE against r²SCAN+rVV10": {"on_each_member's_sign": {"agree": 2, "disagree": 0}, "on_each_pair's_order": {"agree": 0, "disagree": 1}, "mean_difference": -0.265, "mean_absolute_difference_as_percent_of_the_mean_size": 43.4, "mean_absolute_difference_in_changes_between_members_as_percent_of_their_mean_size": 875.0}}}, {"quantity": "the reaction energy, in eV", "methods_and_checks": ["Plane-wave PAW DFT on slabs in the DFT code, with no zero-point terms. A learned potential proposed the structures, r²SCAN+rVV10 converged them, and any other method is a single point on those. This sort of step missed our check against measurements. Against 4 measured apparent activation energies, of silanes with silica's OH and of water with Al–CH₃, with zero-point terms added, r²SCAN+rVV10 was off by 0.27 eV on average (31% of their mean size), and too low in 2. On the same structures the error was 0.26 eV (30%) in HSE06-D3(BJ), 0.28 eV (33%) in rev-vdW-DF2, 0.48 eV (56%) in RPBE. Of 5 differences over 0.3 eV between those cases, r²SCAN+rVV10 had the right sign in 3, and was off by 0.45 eV (55%) on average. One reference was measured in supercritical CO₂, and one is our slope through two measured rates. No barrier of a metal precursor, or on a nitride, was checked. As a rough test of energies, one molecule's ligand exchanges in r²SCAN+rVV10 released this share of a whole cycle's measured heat, which includes the film's condensation: 72% for Al₂O₃. RPBE has no dispersion term, so can put a state that dispersion binds, as it does a large adsorbed molecule, far too high. The methods' agreement is therefore also counted without it."], "members": [{"member": "1", "note": "Its first exchange was kept to paired silanols, and so may be at another site than that exchange's own record has. It lies at whichever site of one amorphous patch its own search chose, so a difference from another member can be that of their sites.", "r²SCAN+rVV10": 0.08, "HSE06-D3(BJ)": 0.14, "rev-vdW-DF2": 0.14, "RPBE": -0.36, "ωB97M-V": 0.05}, {"member": "2", "note": "Its own record lists a doubt. Its step draws two distant sites together, and its energies may be far lower at a closer pair. Its first exchange was kept to paired silanols, and so may be at another site than that exchange's own record has. It lies at whichever site of one amorphous patch its own search chose, so a difference from another member can be that of their sites.", "r²SCAN+rVV10": 0.24, "HSE06-D3(BJ)": 0.33, "rev-vdW-DF2": 0.29, "RPBE": -0.17, "ωB97M-V": 0.16}], "agreement": {"margin": 0.03, "all methods but RPBE": {"on_each_member's_sign": {"agree": 2, "disagree": 0}, "on_each_pair's_order": {"agree": 1, "disagree": 0}}, "all methods": {"on_each_member's_sign": {"agree": 0, "disagree": 2}, "on_each_pair's_order": {"agree": 1, "disagree": 0}}, "HSE06-D3(BJ) against r²SCAN+rVV10": {"on_each_member's_sign": {"agree": 2, "disagree": 0}, "on_each_pair's_order": {"agree": 1, "disagree": 0}, "mean_difference": 0.075, "mean_absolute_difference_as_percent_of_the_mean_size": 46.9, "mean_absolute_difference_in_changes_between_members_as_percent_of_their_mean_size": 18.8}, "rev-vdW-DF2 against r²SCAN+rVV10": {"on_each_member's_sign": {"agree": 2, "disagree": 0}, "on_each_pair's_order": {"agree": 1, "disagree": 0}, "mean_difference": 0.055, "mean_absolute_difference_as_percent_of_the_mean_size": 34.4, "mean_absolute_difference_in_changes_between_members_as_percent_of_their_mean_size": 6.3}, "ωB97M-V against r²SCAN+rVV10": {"on_each_member's_sign": {"agree": 2, "disagree": 0}, "on_each_pair's_order": {"agree": 1, "disagree": 0}, "mean_difference": -0.055, "mean_absolute_difference_as_percent_of_the_mean_size": 34.4, "mean_absolute_difference_in_changes_between_members_as_percent_of_their_mean_size": 31.2}, "RPBE against r²SCAN+rVV10": {"on_each_member's_sign": {"agree": 0, "disagree": 2}, "on_each_pair's_order": {"agree": 1, "disagree": 0}, "mean_difference": -0.425, "mean_absolute_difference_as_percent_of_the_mean_size": 265.6, "mean_absolute_difference_in_changes_between_members_as_percent_of_their_mean_size": 18.7}}}]}